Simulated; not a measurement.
{"formula": "MgZrIn6", "space_group": "P4/mmm", "property": "electric field gradients and quadrupole couplings", "method": {"name": "r²SCAN", "program": "dft", "known_error": "In our tests on 74 crystals, 83 quadrupole couplings of various elements lay typically 10% from the measured ones, and within 25% four times in five, though small ones can be far off."}, "notes": ["The gradients are for atoms at rest. Vzz is the tensor's principal value of largest size. A coupling is the size of eQVzz/h, for the isotope's tabulated quadrupole moment Q (Stone, IAEA, INDC(NDS)-0833, 2021). A site's number counts its element's sites in the structure's order.", "Spin–orbit coupling is left out, which can move the gradients at and beside In. In our tests it moved some heavy elements' by next to nothing, and Bi's in Bi₂Se₃ by over half."], "caution": "Some of these results are doubtful; see the notes after them.", "structure": {"cell": {"a": 6.469, "c": 4.395}, "sites": [["Mg", "1a", 0, 0, 0], ["Zr", "1c", 0.5, 0.5, 0], ["In", "2f", 0, 0.5, 0], ["In", "4k", 0.2486, 0.2486, 0.5]], "relaxed_in": "r²SCAN", "starting_structure": "a calculated one from the Alexandria database"}, "values": {"sites": {"Mg": {"Vzz_1e21_V_per_m2": -0.55, "asymmetry": 0.0, "isotope": "25Mg", "quadrupole_coupling_size_MHz": 2.64, "highest_NQR_line_MHz": 0.791}, "Zr": {"Vzz_1e21_V_per_m2": 0.34, "asymmetry": 0.0, "isotope": "91Zr", "quadrupole_coupling_size_MHz": 1.46, "highest_NQR_line_MHz": 0.437}, "In1": {"Vzz_1e21_V_per_m2": -12.9, "asymmetry": 0.05, "Vzz_axis": "at right angles to c (towards a neighbouring Zr)", "isotope": "115In", "quadrupole_coupling_size_MHz": 240, "highest_NQR_line_MHz": 40.0}, "In2": {"Vzz_1e21_V_per_m2": 8.45, "asymmetry": 0.09, "Vzz_axis": "at right angles to c", "isotope": "115In", "quadrupole_coupling_size_MHz": 158, "highest_NQR_line_MHz": 26.3}}}, "ground_state": {"method": "r²SCAN", "program": "dft", "energy_above_hull_meV_per_atom": 59, "magnetic_order": "none"}, "notes_on_the_results": {"notes": ["By Löwdin's projections, In1's p orbital along the axis of Vzz holds 0.79 electrons, and the two across it 0.66 each on average; In2's p orbital along the axis of Vzz holds 0.60 electrons, and the two across it 0.78 each on average. These counts move charge from anions to cations, so they compare only between sites with like neighbours, and to about 0.03 electron. In our tests an imbalance of under 0.2 electron followed the gradient poorly.", "At Mg and Zr, a coarser mesh of k-points may change the gradient by up to a quarter, or by 0.04 × 10²¹ V/m² where it is small."]}, "run_times": {"this_property": ["r²SCAN single point with electric field gradients (8 atoms, 2,106 k-points): 13 s on 16 vCPUs (AMD EPYC).", "r²SCAN single point with electric field gradients (8 atoms, 980 k-points): 18 s on 4 vCPUs (AMD EPYC).", "r²SCAN single point (8 atoms, 504 k-points): 18 s on 4 vCPUs (AMD EPYC).", "Together these used 5.9 vCPU-minutes."]}}